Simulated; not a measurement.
{"formula": "MgGeP2", "space_group": "P-4m2", "property": "Pockels effect", "method": {"name": "r²SCAN perturbation theory for χ⁽²⁾, the Raman tensors, the Born charges and the vibrations at Γ, in a clamped cell at 0 K and at low optical frequency", "program": "The DFT code, with our own scripts for combining those by Veithen, Gonze and Ghosez's formula", "known_error": "The error of these figures isn't known, since our tests against measurement counted no such run."}, "caution": "Some of these results are doubtful; see the notes after them.", "values": {"largest_r_pm_per_V": null, "largest_n3r_pm_per_V": null, "largest_n3r_over_the_permittivity_along_the_field_pm_per_V": null}, "structure": {"cell": {"a": 3.85, "c": 5.927}, "sites": [["Mg", "1a", 0, 0, 0], ["Ge", "1c", 0.5, 0.5, 0.5], ["P", "2g", 0, 0.5, 0.2693]], "relaxed_in": "r²SCAN", "starting_structure": "a calculated one from the Materials Project"}, "ground_state": {"method": "r²SCAN", "program": "dft", "energy_above_hull_meV_per_atom": 72, "magnetic_order": "none"}, "notes_on_the_results": {"notes": ["This run failed a check, so its figures are only in these notes, as calculated, and aren't given as values. In r²SCAN the least direct gap is only 0.59 eV, under our limit of 0.7 eV, below which a response of third order depends strongly on the gap, and may not be converged.", "The electrons' response keeps r²SCAN's own gap, which is about 0.6 eV on its k-mesh, though a mesh can miss the band edges. The cell is clamped, as above its acoustic resonances, so the part that a piezoelectric strain adds is left out.", "r in pm/V, with its electrons' and its ions' parts in brackets, and x, y and z along a, b and c: r₅₁ = −2.29 (−0.13, −2.16), r₁₃ = −1.34 (−0.12, −1.23), and symmetry gives the rest.", "The largest coefficient for any polarisation of the light and direction of the field is 2.40 pm/V, for light polarised at θ = 48° from z and φ = 0° from x, and a field at θ = 72° from z and φ = 0° from x. The clamped permittivity along that field is 11.5.", "Of that coefficient, taken as positive, the electrons give +0.14 pm/V and the ions +2.26. The ions' largest parts come from the vibrations at 325 cm⁻¹ (+1.39 pm/V, with its kinetic energy 73% on P and 26% on Ge) and 362 cm⁻¹ (+0.71 pm/V, with 50% on Mg and 48% on P).", "The electrons' refractive index n at low frequency is 3.032 for light polarised across c and 2.877 along it. A field E changes the refractive index n by −n³rE/2.", "The product n³r reaches 62.3 pm/V, for about the same light and field as r.", "The ratio of n³r to the clamped permittivity along the field reaches 5.46 pm/V, for about the same light and field as r.", "The remaining notes are on the crystal's structure and ground state.", "Another structure of this formula, one from the Materials Project in space group I-42d, lies 68 meV per atom below the crystal.", "At its size, the gap in r²SCAN is typically 20 to 40% too narrow, by our tests, and can be under half the real one."]}, "run_times": {"this_property": ["r²SCAN DFPT Raman tensors and χ⁽²⁾ with their ground state (4 atoms, 144 k-points, 1,372-point k-mesh for the density and further k-points of its own for the field's response): 6.1 min on 16 vCPUs (AMD EPYC).", "r²SCAN DFPT Γ-point phonons, permittivity and Born charges with their ground state (4 atoms, 400 k-points, further k-points of its own for the field's response): 35 s on 16 vCPUs (AMD EPYC).", "Together these used 1.8 vCPU-hours."]}}